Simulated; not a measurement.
{"formula": "K2NaNpO5", "space_group": "Immm", "property": "band gap", "method": {"name": "HSE06, without phonons or spin–orbit coupling, but for the values that name the coupling", "program": "dft", "known_error": "In our three tests on gaps that end in an empty f level, HSE06 without spin–orbit coupling lay 0 to 1.1 eV above the measured optical gap."}, "notes": ["HSE06's band edges were sought on its k-mesh, at points where the ground state's bands lie at or near their edges, and where its own levels pointed to a narrower gap. So a place that symmetry doesn't fix is usually taken from those bands, and is only rough.", "The change that spin–orbit coupling makes to the gap is from HSE06 made self-consistent with it.", "Coordinates of k are in the reciprocal axes of the conventional cell."], "structure": {"cell": {"a": 4.282, "b": 5.908, "c": 12.493}, "sites": [["K", "4i", 0, 0, 0.2787], ["Na", "2b", 0, 0.5, 0.5], ["Np", "2d", 0.5, 0, 0.5], ["O", "2c", 0.5, 0.5, 0], ["O", "8l", 0, 0.2696, 0.1112]], "relaxed_in": "r²SCAN", "starting_structure": "a calculated one from the Alexandria database"}, "values": {"band_gap_eV": 3.06, "gap_type": "indirect", "valence_top_at": "near k = (0, 0.6, 0.04)", "conduction_bottom_at": "zone-boundary point k = (0.5, 0, 0.5)", "least_direct_gap_eV": 3.12, "least_direct_gap_at": "near k = (0, 0.6, 0.04)", "band_gap_with_spin_orbit_eV": 2.59, "least_direct_gap_with_spin_orbit_eV": 2.74}, "ground_state": {"method": "r²SCAN", "program": "dft", "energy_above_hull_meV_per_atom": 98, "band_gap_eV": 1.25, "band_gap_with_spin_orbit_eV": 0.9, "magnetic_order": "none"}, "run_times": {"this_property": ["HSE06 single point with band energies, 2 runs (9 atoms): 32 s (32 k-points, bands at 3 k-points) and 2.3 min (135 k-points, bands at 6 k-points) on 16 vCPUs (Intel Xeon).", "HSE06+SOC single point with band energies (9 atoms, 32 k-points, bands at 3 k-points): 2.1 min on 16 vCPUs (Intel Xeon).", "Together these used 78 vCPU-minutes."]}}